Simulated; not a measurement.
{"formula": "C10H8Cl2MnN2", "space_group": "Pban", "property": "orbital make-up of the electronic states", "method": {"name": "r²SCAN+rVV10, with Löwdin's projections of the states", "program": "our DFT code", "known_error": "In our tests on 61 crystals, our DFT code and VASP agreed within 0.05 eV on a centre and 1 point on a share nine times in ten, but another choice of orbitals often changes a share by 10 to 60% of itself, and typically moves a centre by 0.1 eV, or by 0.3 for an early metal's d and 0.7 for a metal's p."}, "notes": ["Our DFT code projects the states on free atoms' orbitals, made orthogonal by Löwdin's method, and our own script averages over energy, so counts and shares are approximate.", "A shell's centre is the mean energy of the middle 80% of its filled states, over all its element's atoms, and its marks are the means around their 10% and 90% points. Its count includes its share of the bonds, so a formally empty shell has one too.", "Energies are from the valence-band top, and states are counted down to −12 eV. A shell may have gaps between its marks, so its centre is a mean and needn't be a level. Weight in a distant band can pull a mark far out, and the centre too.", "The shares of the highest filled and the lowest empty state are means over any states that are degenerate with them. Those within 0.3 eV can differ, since a flatter band nearby can outweigh that state.", "The rest of the states lies in shells that aren't named, such as most elements' outer s, or in no orbital, as between the atoms. Most metals' empty p shells aren't projected on, so their neighbours' counts and shares take in part of that weight.", "The remaining notes are on the crystal's structure and ground state.", "Without a U, the gap in r²SCAN+rVV10 of a compound with moments on an open d shell can be several times too narrow.", "r²SCAN+rVV10 can choose the wrong magnetic order, or give one to a crystal that really has none."], "caution": "Some of these results are doubtful; see the notes after them.", "values": {"filled_shells": {"N 2p": {"electrons_per_atom": 3.4, "centre_eV": -5.23, "lower_mark_eV": -9.5, "upper_mark_eV": -2.6}, "H 1s": {"electrons_per_atom": 0.7, "centre_eV": -6.85, "lower_mark_eV": -10.3, "upper_mark_eV": -4.2}, "Mn 3d": {"electrons_per_atom": 5.2, "centre_eV": -2.14, "lower_mark_eV": -4.1, "upper_mark_eV": -0.2}, "C 2p": {"electrons_per_atom": 2.6, "centre_eV": -5.84, "lower_mark_eV": -9.7, "upper_mark_eV": -2.4}, "Cl 3p": {"electrons_per_atom": 5.7, "centre_eV": -3.03, "lower_mark_eV": -4.4, "upper_mark_eV": -1.6}}, "shares_within_0.3_eV_of_the_valence_band_top_percent": {"Mn 3d": 55, "Cl 3p": 19, "N 2p": 15, "C 2p": 3, "H 1s": 2, "the rest": 7}, "shares_within_0.3_eV_of_the_conduction_band_bottom_percent": {"C 2p": 66, "N 2p": 27, "Mn 3d": 3, "the rest": 4}, "shares_of_the_highest_filled_state_percent": {"Mn 3d": 54, "N 2p": 17, "Cl 3p": 17, "C 2p": 3, "H 1s": 2, "the rest": 7}, "shares_of_the_lowest_empty_state_percent": {"C 2p": 64, "N 2p": 27, "Mn 3d": 4, "Cl 3p": 1, "the rest": 4}}, "structure": {"origin_choice": 2, "cell": {"a": 11.564, "b": 11.894, "c": 3.632}, "sites": [["N", "4g", 0.0557, 0.25, 0], ["H", "8m", 0.0468, 0.0844, 0.1616], ["H", "8m", 0.1671, 0.576, 0.1669], ["Mn", "2a", 0.25, 0.25, 0], ["C", "4g", 0.6864, 0.25, 0], ["C", "8m", 0.0043, 0.6573, 0.0869], ["C", "8m", 0.1238, 0.6533, 0.0887], ["Cl", "4j", 0.25, 0.1013, 0.5]], "relaxed_in": "r²SCAN+rVV10", "starting_structure": "a measured one from the Crystallography Open Database"}, "ground_state": {"method": "r²SCAN+rVV10", "program": "our DFT code", "energy_above_hull_meV_per_atom": 186, "magnetic_order": "antiferromagnetic"}, "notes_on_the_results": {"notes": ["What a shell has below the lowest energy that is counted, as in the 2s bands of N, O and F, is left out, so its count can be short. That limit may run through a band here, so the marks and centres of H 1s may depend on it."]}, "run_times": {"this_property": ["Our DFT code, r²SCAN+rVV10 single point with density of states (92 atoms, 36 k-points, 200-point k-mesh for the density of states, spin-polarised): 4.2 min on 16 vCPUs (AMD EPYC)."]}}